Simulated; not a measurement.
{"formula": "Sc3CoRh2", "space_group": "P4/mmm", "property": "plasma frequency and Fermi velocity", "method": {"name": "r²SCAN", "program": "The DFT code and BoltzTraP2 26.3.1", "known_error": "In our tests on 28 metals, its plasma frequencies missed the measured ones by 13% in the median and were mostly too high, most of all in the magnets Fe and FeSn, at 1.7 and 2.6 times the measured."}, "notes": ["BoltzTraP2 interpolated the bands from 1265 irreducible k-points. The sums over the Fermi surface are at 300 K, without spin–orbit coupling. The plasma frequency is Drude's, unscreened. All electrons are taken to have one mean free path λ, which isn't calculated. Correlations that make electrons heavier are left out.", "These are the figures of the magnetic order that is given, and can change much with that order.", "The remaining notes are on the crystal's structure and ground state.", "r²SCAN can give a metal moments that are too large, or that the real one lacks, and can choose the wrong order."], "structure": {"cell": {"a": 3.184, "c": 9.593}, "sites": [["Sc", "1a", 0, 0, 0], ["Sc", "2g", 0, 0, 0.339], ["Co", "1d", 0.5, 0.5, 0.5], ["Rh", "2h", 0.5, 0.5, 0.168]], "relaxed_in": "r²SCAN", "starting_structure": "a calculated one from the Alexandria database"}, "values": {"plasma_frequency_eV": 3.98, "rms_fermi_velocity_1e5_m_per_s": 5.73, "resistivity_times_mean_free_path_1e-16_ohm_m2": 19.3, "lowest_plasma_frequency_eV": 3.78, "highest_plasma_frequency_eV": 4.36, "resistivity_times_mean_free_path_along_best_axis_1e-16_ohm_m2": 16.9, "resistivity_times_mean_free_path_along_worst_axis_1e-16_ohm_m2": 20.7, "spin_polarisation_of_current_percent": 14}, "ground_state": {"method": "r²SCAN", "program": "dft", "energy_above_hull_meV_per_atom": 0, "magnetic_order": "ferromagnetic"}, "notes_on_the_results": {"notes": ["The plasma frequency is 3.78 eV in the ab plane and 4.36 along c, with a root mean square of 3.98.", "The resistivity times λ is 20.7 × 10⁻¹⁶ Ω m² in the ab plane and 16.9 along c, with a harmonic mean of 19.3.", "The mean plasma frequency is 3.00 eV for the majority spin and 2.62 eV for the minority spin, which add in squares. In these sums the two spins have 0.20 and 0.10 states per eV and atom, with root-mean-square velocities of 5.34 and 6.41 × 10⁵ m/s. With one relaxation time, the current's spin polarisation is 14%, in favour of the majority spin."]}, "run_times": {"this_property": ["r²SCAN single point with band energies (6 atoms, 968 k-points, bands at 84 k-points, spin-polarised): 19 s on 4 vCPUs (AMD EPYC).", "r²SCAN single point with band energies, 7 runs (6 atoms, 968 k-points, spin-polarised): from 11 s (bands at 216 k-points) to 18 s (bands at 632 k-points) on 16 vCPUs (AMD EPYC), summing to 97 s.", "BoltzTraP2, band interpolation and Boltzmann transport, 4 runs (6 atoms): from 13 s (14 bands, 216 irreducible k-points) to 24 s (14 bands, 1,265 irreducible k-points) on 4 vCPUs (Intel Xeon), summing to 71 s.", "Together these used 32 vCPU-minutes."]}}